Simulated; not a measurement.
{"formula": "CaB6", "space_group": "Pm-3m", "property": "relaxed structure and ground state", "method": {"name": "r²SCAN+D3", "program": "dft", "in_general": "The crystal is relaxed with density functional theory in a plane-wave PAW code, using r²SCAN+D3, with spin. That is r²SCAN, a meta-GGA functional, with the D3(BJ) correction for dispersion forces. DFT starts from a learned potential's guess (PET-MAD or PET-OMat) where that lies near the starting structure, and from the starting structure too where the guess goes far. A few collinear magnetic orders are tried wherever a moment survives, and the relaxation keeps the starting symmetry unless such an order lowers it. All this is at 0 K, for perfectly ordered crystals, without zero-point energy, spin–orbit coupling or a Hubbard U. D3 adds an attraction between pairs of atoms, whose strength goes by their elements and their numbers of neighbours. It is used with Becke–Johnson damping and without its three-body term. D4 has one, but its pair terms differ too, since they depend on charges and have other fitted numbers. In the binding between layers, chains or molecules, that difference outweighed the triples in about half of 38 crystals that we compared. For some elements the pairs' strength can change abruptly with the number of neighbours, which put steps of up to 75 meV per atom in the energies of their measured crystals as we scaled the cells. Such steps turned up with Cr, Mn, Fe, Co, Ni, Ge, Mo, Tc, Ru, Pd, In, Sn, W, Re, Tl and Pb, though seldom with some of them."}, "structure": {"cell": {"a": 4.122}, "sites": [["Ca", "1a", 0, 0, 0], ["B", "6f", 0.2017, 0.5, 0.5]], "relaxed_in": "r²SCAN+D3", "starting_structure": "a measured one from the Crystallography Open Database", "before_relaxation": {"space_group": "Pm-3m", "cell": {"a": 4.15}, "sites": [["Ca", "1a", 0, 0, 0], ["B", "6f", 0.2, 0.5, 0.5]]}}, "values": {"volume_Å3_per_atom": 10.01, "density_g_per_cm3": 2.49, "formation_energy_eV_per_atom": -0.481, "band_gap_eV": 0.0, "magnetic_order": "none"}, "measured": ["Measured at an unlisted temperature: a = 4.150 Å (Zeitschrift für Physikalische Chemie, Abteilung B: Chemie der Elementarprozesse, Aufbau der Materie 19, 314, 1932; COD 1010302). Cells that old were often given in kX units, and so may be 0.2% too short. The relaxed volume is 2.0% smaller. In the measured cell, the relaxed fractional coordinates put every atom within 0.01 Å of its measured place."], "notes_on_the_results": {"notes": ["Relaxed CaB₆: space group Pm-3m, 7 atoms in the primitive cell, 10.01 Å³ per atom, 2.49 g/cm³", "Neighbours: Ca has 24 B at 3.03 Å. B has 5 B (1 at 1.66 and 4 at 1.74 Å) and 4 Ca at 3.03 Å.", "Formation energy: −0.481 eV per atom, from fcc Ca (space group Fm-3m) and α-rhombohedral B (space group R-3m).", "Magnetism: no moments survive from a start with parallel spins.", "Band gap (r²SCAN+D3): none, or under 0.05 eV, as the valence and conduction bands touch or nearly do. The density of states at the Fermi level, averaged over about 0.1 eV, is under 0.02 per eV per atom."]}, "run_times": {"this_calculation": ["r²SCAN+D3 single point, 4 runs (7 atoms): from 3 s (500 k-points, light settings) to 7 s (1,372 k-points) on 4 vCPUs (Intel Xeon), summing to 20 s.", "r²SCAN+D3 relaxation (7 atoms, 9×9×9 k-mesh, 5 steps): 11 s on 4 vCPUs (AMD EPYC).", "r²SCAN+D3 single point with band energies, 3 runs (7 atoms, 686 k-points): from 4 s (bands at 22 k-points) to 9 s (bands at 386 k-points) on 4 vCPUs (Intel Xeon), summing to 19 s.", "s-dftd3, D3 dispersion energies at several volumes (7 atoms): 1 s on 4 vCPUs (Intel Xeon).", "Together these used 3.4 vCPU-minutes."]}}